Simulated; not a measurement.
{"subject": "Diffusion of one Ti adatom on TiN(111), with a full layer of NH in the places of the next N", "series": ["Adatoms on TiN(111), with a full layer of NH in the places of the next N, in which the adatom changes"], "substrate": "The cell has Ti₄₈H₁₂N₄₈O₁₂ and one adatom, in 10.35 × 10.35 Å at 120°, and is 25.9 Å high. The slab was cut from the bulk crystal, with 7 atomic layers, of which 4 are Ti. The lowest 3 are held at the bulk's places. A held layer of O covers its back. Its lattice constants are r²SCAN+rVV10's. The full, ordered layer is an idealised ending. The clean slab was relaxed in each semilocal method, also from one random shake, which found nothing lower by over 0.02 eV.", "method": {"r²SCAN+rVV10": "Plane-wave PAW in the DFT code, with a cutoff of 570 eV (the middle of a smooth one), 3 × 3 k-points centred on Γ, Gaussian smearing of 0.15 eV extrapolated to zero, and a dipole correction. Sites and saddles were run without spin, unless a test of each found a lower magnetic state. Each site and saddle is converged to 0.03 eV/Å on DFT's own forces, and each saddle's DFT curvature along its path is negative or nearly zero, unless a doubt says otherwise. Forces had an SCF tolerance of 1e-6 eV an atom, which is looser than the default. Each energy had the default, and the program's search for lower electronic states.", "rev-vdW-DF2": "Converged in the same way in the same cell, with a cutoff of 510 eV. r²SCAN+rVV10's points didn't give its barriers, so it had a search of its own, from those paths.", "RPBE": "Converged in the same way in the same cell, with a cutoff of 510 eV. r²SCAN+rVV10's points didn't give its barriers, so it had a search of its own, from those paths.", "search": "The learned potential PET-MAD-S v1.6.0, corrected to this case's 55 r²SCAN+rVV10 points, proposed the structures. From 6 unlike places it found 4 sites and traced 11 paths between sites. Exchange with the surface's atoms isn't covered. Every energy here is DFT's, but which sites a saddle joins, and the stability of each point in other directions, rest on that corrected potential. Two uncorrected potentials also relaxed starts on and between the surface's caps. DFT tried 1 proposal of theirs, which gave no site under the lowest until then.", "left_out": "The energies have no zero-point or thermal part, and no spin–orbit coupling. The cell is neutral, and the surface has no defects but those named."}, "known_errors": ["Against 87 measured barriers on flat faces, mostly of metals, r²SCAN+rVV10's median error is 26% (0.08 eV), more often too high than too low, which misses our mark of 20%. Between cases that share an adatom or a substrate and differ by over 0.1 eV, it has the right order in 169 of 186 pairs, with a mean error of 47% of the mean difference. The measurements have errors too, and those of different laboratories sometimes differ severalfold. Only 9 of them aren't on metals (Ge(001), Si(001), TiO2(110), graphene), and there the median error is 31% (0.09 eV), or 26% in PBEsol.", "Against 26 measured adsorption energies of metal atoms, nearly all on metals, r²SCAN+rVV10's median error is 26% (0.53 eV; always guessing the measured median gives 15%), and it binds too strongly in 21. That misses our mark of 10%.", "A harder search from other starts, begun on another potential, was made for 19 random cases of this sort (4 slower ones, on the less symmetric faces above all, had not ended, and may do worse). It changed 1 of 18 barriers by over 0.03 eV (+0.12 eV), and 3 more had a value in only one of the searches. Rearranged structures are only met by chance, and it met one over 0.1 eV below the usual search's lowest in 4 of those cases. In one its lowest site was 0.1 eV (3%) lower.", "Thicker or wider slabs of this sort weren't tried with an adatom."], "meanings": "An adsorption energy is from the clean slab and the free atom, and is negative where the atom binds. A barrier for hopping is the highest saddle on the lowest route that was found from the adatom's lowest site to a copy of it, less that site's energy. A structure counts as rearranged, and not as a site, if an atom of the slab has left its place, or if the adatom lies over 2 Å below where it would touch the slab from above (by covalent radii). Hydrogen isn't counted in that height, and at a site the hydrogens may have turned, and one may have left its atom, by up to 4.2 Å.", "doubts": ["Some of these results are doubtful; see the notes after them."], "energies_eV": {"barrier for hopping, in the easiest direction": {"RPBE": 1.42}, "adsorption energy": {"r²SCAN+rVV10": -5.839, "rev-vdW-DF2": -6.448, "RPBE": -5.716}}, "not_found": ["r²SCAN+rVV10 has no barrier for hopping in the easiest direction, as it didn't converge on a saddle at the top of the path.", "rev-vdW-DF2 has no barrier for hopping in the easiest direction, as it didn't converge on a saddle at the top of the path."], "agreement_between_methods": ["The adsorption energy spans 0.732 eV among these 3 methods, or 12% of their mean size.", "They agree on the sign of each energy that more than one of them gives."], "rates_per_second": {"about": "At 25, 100, 250 and 400 °C, for crossing one copy of that saddle from the site that its barrier counts from, by transition-state theory with no tunnelling or recrossing. The prefactors haven't been checked against measurements, and an error of 0.1 eV in a barrier changes a rate 49-fold at 25 °C and 5.6-fold at 400 °C.", "hopping, in the easiest direction": {"prefactor": "6.2e12, 7.8e12, 1.1e13, 1.4e13 (assumed to be kT/h, so these rates may be tenfold off or more)", "RPBE": "6.2e-12, 5.2e-7, 2.3e-1, 3.3e2"}}, "sites_and_saddles_in_r²SCAN+rVV10": {"lowest site": {"nearest_neighbours_A": "1 H at 1.78, 1 N at 1.83, 2 N at 1.96, 2 H at 2.42, 2 Ti at 2.81, 1 Ti at 2.92", "height_over_the_clean_slab's_outermost_atom_A": 0.06, "most_displaced_atom_of_the_slab": "H, by 2.35 Å, with its neighbours 1 Ti at 1.78 Å", "adatom's_Bader_charge_e": 1.9, "adatom's_Hirshfeld_moment_muB": 0.0, "change_in_the_work_function_eV": 0.75, "atoms_around_the_adatom_A": "Ti 0.00 0.00 0.00; H 0.05 -0.10 1.78; N 0.76 -1.32 -1.01; N 0.77 1.54 -0.92; N -1.72 0.10 -0.92; H -2.41 0.12 -0.16; H 1.10 2.15 -0.16; Ti -0.96 -1.43 -2.22; Ti 1.72 0.11 -2.22; Ti -0.96 1.67 -2.20; H 3.36 0.12 -0.06; H -1.78 -2.85 -0.06; N -0.08 0.14 -3.38; N -1.81 -2.88 -1.08; N 3.40 0.13 -1.08; H -1.80 3.12 -0.05; N -1.80 3.12 -1.06; Ti 1.62 -2.81 -2.10; Ti -3.52 0.12 -2.18; Ti 1.66 3.11 -2.18"}}, "in_the_other_searches": {"rev-vdW-DF2": {"lowest site": {"nearest_neighbours_A": "1 H at 1.79, 1 N at 1.83, 2 N at 1.96, 2 H at 2.43, 2 Ti at 2.82, 1 Ti at 2.93", "size_of_the_adatom's_moment_muB": 0.0}}, "RPBE": {"lowest site": {"nearest_neighbours_A": "1 H at 1.80, 1 N at 1.84, 2 N at 1.97, 2 H at 2.45, 2 Ti at 2.84, 1 Ti at 2.97", "size_of_the_adatom's_moment_muB": 0.0}, "saddle of the easiest hop": {"nearest_neighbours_A": "1 N at 1.80, 1 H at 1.80, 1 N at 1.95, 1 H at 2.40, 1 N at 2.53, 1 Ti at 2.56", "size_of_the_adatom's_moment_muB": 0.0}}}, "clean_surface": {"work_function_eV": {"r²SCAN+rVV10": 2.51, "rev-vdW-DF2": 2.86, "RPBE": 2.53}, "top_layer's_d_band_centre_from_the_Fermi_level_eV": {"r²SCAN+rVV10": {"Ti": 1.07}}}, "free_atom": {"moment_muB": {"r²SCAN+rVV10": 4.0, "rev-vdW-DF2": 3.5, "RPBE": 3.7}, "note": "Each is that method's lowest state, while the real atom has 2 unpaired electrons (by ASE's table)."}, "notes_on_the_results": {"doubts": ["At the lowest site one N–H bond has gone from 1.01 to 3.13 Å, with that H 1.78 Å from the adatom. So the adsorption energy includes a partial or whole reaction with the surface, and a hop may break and remake such bonds. Routes on which the atom carries that H away weren't counted, and may be far easier."]}, "run_times": ["r²SCAN+rVV10 relaxation of a clean slab (120 atoms): 717 s on 16 vCPUs (AMD EPYC).", "search for sites and paths on the learned potential PET-MAD-S v1.6.0 (121 atoms): 7,679 s on 8 vCPUs (AMD EPYC).", "r²SCAN+rVV10 single points that steer the search in the DFT code, 13 runs (121 atoms): 96 to 673 s each on 16 vCPUs (AMD EPYC, AMD EPYC 9755, Intel Xeon, Intel Xeon 6975P-C).", "search for sites and paths on the learned potential PET-MAD-S v1.6.0, corrected to the DFT points so far, 3 runs (121 atoms): 569 to 8,191 s each on 16 vCPUs (AMD EPYC, Intel Xeon).", "r²SCAN+rVV10 points that settle a minimum, and its search for lower states, in the DFT code, 2 runs (121 atoms): 930 to 1,187 s each on 16 vCPUs (AMD EPYC, Intel Xeon).", "r²SCAN+rVV10 points that settle a saddle, and its search for lower states, in the DFT code, 5 runs (121 atoms): 294 to 5,343 s each on 16 vCPUs (AMD EPYC, Intel Xeon).", "search for sites between the caps, on the learned potential PET-MAD-S v1.6.0 (121 atoms): 70 s on 16 vCPUs (AMD EPYC).", "search for sites between the caps, on the learned potential PET-OMAD-S v1.0.0 (121 atoms): 71 s on 16 vCPUs (AMD EPYC).", "search for sites and paths on the learned potential PET-MAD-S v1.6.0, corrected to the DFT points so far, 18 runs (121 atoms): 685 to 1,982 s each on 8 vCPUs (AMD EPYC, Intel Xeon).", "r²SCAN+rVV10 single point of a clean slab, with the search for lower states, in the DFT code (120 atoms): 526 s on 16 vCPUs (AMD EPYC).", "r²SCAN+rVV10 states of a free atom in the DFT code (1 atoms): 54 s on 8 vCPUs (AMD EPYC).", "rev-vdW-DF2 relaxation of a clean slab, 2 runs (120 atoms): 29 to 290 s each on 16 vCPUs (AMD EPYC).", "rev-vdW-DF2 single point of a clean slab, with the search for lower states, in the DFT code (120 atoms): 359 s on 16 vCPUs (AMD EPYC).", "rev-vdW-DF2 states of a free atom in the DFT code (1 atoms): 124 s on 8 vCPUs (AMD EPYC).", "rev-vdW-DF2 points that settle a minimum, and its search for lower states, in the DFT code, 2 runs (121 atoms): 433 to 566 s each on 16 vCPUs (AMD EPYC, Intel Xeon).", "search for sites and paths on the learned potential PET-OMat-S v1.0.0, corrected to the DFT points so far, 2 runs (121 atoms): 1,403 to 1,442 s each on 8 vCPUs (AMD EPYC).", "rev-vdW-DF2 single points that steer the search in the DFT code, 4 runs (121 atoms): 75 to 367 s each on 16 vCPUs (AMD EPYC, AMD EPYC 9755, Intel Xeon, Intel Xeon 6975P-C).", "rev-vdW-DF2 points that settle a saddle, and its search for lower states, in the DFT code, 9 runs (121 atoms): 183 to 724 s each on 16 vCPUs (AMD EPYC, Intel Xeon).", "RPBE relaxation of a clean slab, 2 runs (120 atoms): 26 to 281 s each on 16 vCPUs (AMD EPYC).", "RPBE single point of a clean slab, with the search for lower states, in the DFT code (120 atoms): 257 s on 16 vCPUs (AMD EPYC).", "RPBE states of a free atom in the DFT code (1 atoms): 61 s on 8 vCPUs (AMD EPYC).", "RPBE points that settle a minimum, and its search for lower states, in the DFT code, 2 runs (121 atoms): 445 to 479 s each on 16 vCPUs (Intel Xeon).", "RPBE single points that steer the search in the DFT code, 4 runs (121 atoms): 157 to 296 s each on 16 vCPUs (AMD EPYC, AMD EPYC 9755, Intel Xeon).", "RPBE points that settle a saddle, and its search for lower states, in the DFT code (121 atoms): 622 s on 16 vCPUs (AMD EPYC)."]}